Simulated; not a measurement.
{"case": "In in place of Ge or Si at the interface of Si₀.₅Ge₀.₅ on Ge(001)", "method": "The results below are calculated by density functional theory, and not measured. Each follows the name of its functional. The learned potential PET-MAD relaxed 181 starting structures. From its lowest and displacements of the best, r²SCAN in our DFT code (PAW, 500 eV, Gaussian smearing of 0.1 eV) relaxed 23 to 0.02 eV/Å on a shifted 3×3 k-mesh, and gave the listed sites' values on 7×7. The cell keeps the clean superlattice's size. HSE06, also in our DFT code, ran on the whole cell at r²SCAN's structures. Its value is its difference from r²SCAN on 3×3, added to r²SCAN's. Taking that on 2×2 instead moves the energies and shifts that are given by up to 0.01 eV. Band edges are the bulk crystal's in the same functional, placed in the cell by the potential at its atoms. For the lower density, only each region's lowest site, and any undistorted rival of a distorted one, were relaxed again by r²SCAN in a wider cell, with spin where they had it and values on 4×4. The meshes leave a change of under about 0.03 eV between the densities unresolved. A site has spin only where a moment is given. Nothing has spin–orbit coupling.", "check_against_measurements": "Eight partition energies, of B, P and As between Si or Ge and SiGe and of Be and Zn at junctions on GaAs and InP, were compared with values worked out from measured concentrations, after scaling to the measured alloy where that differed. r²SCAN had the preferred side right in all eight and missed them by 0.05 eV (root mean square), and HSE06 by 0.07 eV, against 0.12 eV for guessing no preference. Arsenic was tested only against Ge, and the values on Si are means over two ordered alloys, of which that with 25% Ge gave P no preference. No measurement tested the segregation energies to the interface itself, the shifts, the offsets, any interstitial, any other dopant or host, or any other sort of junction.", "numerical_checks": "In 13 cases at such junctions, r²SCAN single points in VASP came within 0.02 eV of our DFT code's for one segregation energy each and any shift, and a finer k-mesh moved those by up to 0.02 eV. A longer search found no lower site for that energy. In eight more, with Li, Na, Cu, Br, Tl, Pb, Sc and Cd, r²SCAN in VASP came within 0.03 eV.", "limits": "This is one ordered interface at 0 K, with one dopant atom in each cell. It has no steps, dislocations, vacancies, clusters or second phases, which can dominate a real sample, and nothing tests whether so much of the dopant would dissolve.", "interface": "Calculated figures here are r²SCAN's, unless another method is named. The cell is a coherent (001) superlattice of 28 Å of Ge and 27 Å of Si₀.₅Ge₀.₅, in the diamond structure, at r²SCAN's lattice constant of Ge (a = 5.676 Å). The Si₀.₅Ge₀.₅ is stretched by 2.3% in the plane. The Si₀.₅Ge₀.₅ is an ordered stand-in for the random alloy, in which every atom has two Ge and two Si neighbours. In r²SCAN the clean cell has a gap of only 0.28 eV on a k-mesh through Γ, so a small shift of the bands can move charge between the layers. The atoms and the period were relaxed in r²SCAN from the ideal lattice's sites. No intermixed or stepped interface was tried, and there are no dislocations.", "definitions": "The segregation energy is that of the cell with In on the lowest site found at the interface, less that with it on the lowest found in one side's interior, both in place of Ge or Si. It is negative where the dopant prefers the interface, which reaches from about 3.7 Å under the boundary to 2.7 Å over it. The boundary is the height at which Ge, below, meets Si₀.₅Ge₀.₅. The energies in sites count from that lowest site at the interface. Every cell is neutral and has one dopant, so in an interior too the dopants form a sheet. Its carriers can pass to the other side, 1 to 2 nm away, so that reference isn't a bulk crystal's at a set Fermi level. The shift is the rise that the dopant gives to the bands of Si₀.₅Ge₀.₅ against those of Ge, from the electrostatic potential at each side's deep atoms, followed along its slope to the boundary. Only one of the cell's two interfaces is doped. An offset is the edge of Si₀.₅Ge₀.₅ less that of Ge. In was also tried as an interstitial, with DFT only where the potential put that near the lowest. Sites that replace different atoms are compared at the chemical potentials that the crystals Ge and SiGe set.", "warnings": ["The alloy is one ordered arrangement. In r²SCAN two such alloys on Si departed from a steady trend with Ge by about 0.1 eV in the conduction offset and 0.06 eV in donors' energies, so smaller values needn't have a random alloy's sign."], "dopant_density_in_1e14_per_cm2": 1.55, "segregation_energy_eV": {"from the interior of Ge": {"r2SCAN": 0.02, "HSE06": 0.02}, "from the interior of Si₀.₅Ge₀.₅": {"r2SCAN": -0.22, "HSE06": -0.22}}, "band_offset_shift_eV": {"r2SCAN": null, "HSE06": null}, "lowest_site_at_the_interface": {"relaxed_in": "r2SCAN", "place": "the third atomic layer of Ge", "sort": "in place of Ge", "height_over_the_boundary_A": -3.5, "neighbours": "4 Ge at 2.56 Å", "replaces_atom": 71}, "partition_energy_eV": {"inside Si₀.₅Ge₀.₅ less inside Ge": {"r2SCAN": 0.24, "HSE06": 0.24}}, "band_offsets_eV": {"r2SCAN": {"clean": {"valence": -0.09, "conduction": -0.13}}, "HSE06": {"clean": {"valence": -0.11, "conduction": -0.23}}}, "at_a_lower_density_in_r2SCAN": {"dopant_density_in_1e14_per_cm2": 0.78, "segregation_energy_eV": {"from the interior of Ge": 0.03, "from the interior of Si₀.₅Ge₀.₅": -0.15}, "band_offset_shift_eV": null, "neighbours_at_the_interface": "4 Ge at 2.57 to 2.58 Å"}, "sites": [{"relaxed_in": "r2SCAN", "place": "the interior of Ge", "sort": "in place of Ge", "height_over_the_boundary_A": -14.9, "neighbours": "4 Ge at 2.55 to 2.56 Å", "replaces_atom": 37, "counts_as_the_interface": false, "energy_eV": {"r2SCAN": -0.02, "HSE06": -0.02}}, {"relaxed_in": "r2SCAN", "place": "the sixth atomic layer of Ge", "sort": "in place of Ge", "height_over_the_boundary_A": -7.8, "neighbours": "4 Ge at 2.56 Å", "replaces_atom": 57, "counts_as_the_interface": false, "energy_eV": {"r2SCAN": -0.01}}, {"relaxed_in": "r2SCAN", "place": "the third atomic layer of Ge", "sort": "in place of Ge", "height_over_the_boundary_A": -3.5, "neighbours": "4 Ge at 2.56 Å", "replaces_atom": 71, "counts_as_the_interface": true, "energy_eV": {"r2SCAN": 0.0, "HSE06": 0.0}, "band_offset_shift_eV": {"r2SCAN": null, "HSE06": null}}, {"relaxed_in": "r2SCAN", "place": "the second atomic layer of Ge", "sort": "in place of Ge", "height_over_the_boundary_A": -2.1, "neighbours": "4 Ge at 2.56 Å", "replaces_atom": 75, "counts_as_the_interface": true, "energy_eV": {"r2SCAN": 0.01, "HSE06": 0.01}, "band_offset_shift_eV": {"r2SCAN": null, "HSE06": null}}, {"relaxed_in": "r2SCAN", "place": "the first atomic layer of Ge", "sort": "in place of Ge", "height_over_the_boundary_A": -0.7, "neighbours": "1 Si at 2.52 Å and 3 Ge at 2.56 to 2.57 Å", "replaces_atom": 77, "counts_as_the_interface": true, "energy_eV": {"r2SCAN": 0.08}, "band_offset_shift_eV": {"r2SCAN": null}}, {"relaxed_in": "r2SCAN", "place": "the first atomic layer of Si₀.₅Ge₀.₅", "sort": "in place of Ge", "height_over_the_boundary_A": 0.7, "neighbours": "1 Si at 2.52 Å and 3 Ge at 2.56 to 2.57 Å", "replaces_atom": 81, "counts_as_the_interface": true, "energy_eV": {"r2SCAN": 0.11}, "band_offset_shift_eV": {"r2SCAN": null}}, {"relaxed_in": "r2SCAN", "place": "the interior of Si₀.₅Ge₀.₅", "sort": "in place of Si", "height_over_the_boundary_A": 13.0, "neighbours": "2 Si at 2.53 Å and 2 Ge at 2.57 Å", "replaces_atom": 119, "counts_as_the_interface": false, "energy_eV": {"r2SCAN": 0.22, "HSE06": 0.22}}, {"relaxed_in": "r2SCAN", "place": "the interior of Si₀.₅Ge₀.₅", "sort": "in place of Ge", "height_over_the_boundary_A": 13.0, "neighbours": "2 Si at 2.53 Å and 2 Ge at 2.56 Å", "replaces_atom": 117, "counts_as_the_interface": false, "energy_eV": {"r2SCAN": 0.25}}], "change_in_an_electrons_potential_energy": {"about": "In r²SCAN, with the dopant on that lowest site: the median over the other atoms in slices of 4 Å, against the deep atoms of Ge.", "height_over_the_boundary_A": [-26, -22, -18, -13, -10, -6, -2, 2, 6, 10, 14, 18, 23, 26], "eV": [-0.04, -0.04, -0.03, -0.01, 0.03, 0.11, 0.16, 0.11, 0.07, 0.03, 0.01, -0.01, -0.02, -0.03]}, "why_null": ["For r²SCAN's shift, HSE06's shift, the lower density's shift and a shift in sites: the doped cell has a partly filled band or bent bands, so that the shift depends on where it's read."], "structures": {"about": "Cartesian positions in Å, both relaxed in r²SCAN. The doped one has the lowest site at the interface, and began from PET-MAD's relaxed structure. Atoms count from 1.", "cell": [[8.0271, 0.0, 0.0], [0.0, 8.0271, 0.0], [0.0, 0.0, 55.6562]], "boundary_z": 28.35, "clean": ["Ge 0.008 -0.032 0.708", "Ge 4.022 3.981 0.708", "Ge 4.005 0.029 0.694", "Ge -0.008 4.042 0.694", "Ge 2.010 0.008 2.128", "Ge 6.024 4.022 2.128", "Ge 6.017 -0.009 2.113", "Ge 2.004 4.005 2.113", "Ge 1.998 2.010 3.546", "Ge 6.011 6.024 3.546", "Ge 2.015 6.017 3.530", "Ge 6.029 2.003 3.531", "Ge 4.017 2.008 4.949", "Ge 0.003 6.022 4.949", "Ge 4.010 6.019 4.964", "Ge -0.004 2.006 4.964", "Ge 0.001 -0.003 6.376", "Ge 4.015 4.010 6.376", "Ge 4.012 0.004 6.374", "Ge -0.001 4.017 6.374", "Ge 2.007 0.002 7.794", "Ge 6.021 4.015 7.794", "Ge 6.020 -0.001 7.792", "Ge 2.006 4.013 7.792", "Ge 2.006 2.008 9.213", "Ge 6.019 6.021 9.213", "Ge 2.008 6.020 9.210", "Ge 6.022 2.007 9.210", "Ge 4.015 2.008 10.629", "Ge 0.001 6.021 10.629", "Ge 4.013 6.021 10.631", "Ge 0.000 2.008 10.631", "Ge 0.000 0.001 12.048", "Ge 4.014 4.014 12.048", "Ge 4.014 0.002 12.049", "Ge 0.001 4.015 12.049", "Ge 2.007 0.002 13.467", "Ge 6.021 4.015 13.467", "Ge 6.021 0.001 13.467", "Ge 2.008 4.015 13.467", "Ge 2.007 2.008 14.886", "Ge 6.021 6.022 14.885", "Ge 2.008 6.022 14.885", "Ge 6.021 2.008 14.885", "Ge 4.014 2.008 16.304", "Ge 0.001 6.021 16.304", "Ge 4.014 6.022 16.304", "Ge 0.001 2.009 16.304", "Ge 0.000 0.002 17.721", "Ge 4.014 4.016 17.721", "Ge 4.015 0.002 17.723", "Ge 0.001 4.015 17.724", "Ge 2.006 0.002 19.140", "Ge 6.019 4.015 19.140", "Ge 6.023 0.002 19.142", "Ge 2.009 4.016 19.142", "Ge 2.008 2.008 20.558", "Ge 6.022 6.021 20.558", "Ge 2.007 6.023 20.560", "Ge 6.021 2.010 20.560", "Ge 4.013 2.005 21.979", "Ge 0.000 6.018 21.978", "Ge 4.016 6.025 21.976", "Ge 0.002 2.012 21.976", "Ge -0.003 0.003 23.388", "Ge 4.011 4.016 23.388", "Ge 4.018 0.000 23.404", "Ge 0.004 4.013 23.403", "Ge 1.999 -0.002 24.807", "Ge 6.013 4.011 24.807", "Ge 6.030 0.005 24.822", "Ge 2.016 4.018 24.821", "Ge 2.011 2.000 26.224", "Ge 6.025 6.013 26.224", "Ge 2.005 6.030 26.239", "Ge 6.018 2.016 26.239", "Ge 4.007 1.978 27.658", "Ge -0.007 5.991 27.659", "Ge 4.023 6.053 27.644", "Ge 0.010 2.039 27.644", "Ge -0.031 0.010 29.034", "Ge 3.982 4.023 29.034", "Si 4.040 -0.006 29.048", "Si 0.026 4.007 29.048", "Ge 2.024 -0.031 30.397", "Ge 6.037 3.982 30.397", "Si 6.000 0.026 30.411", "Si 1.986 4.040 30.411", "Ge 2.036 2.024 31.762", "Ge 6.049 6.037 31.763", "Si 1.978 6.001 31.776", "Si 5.992 1.987 31.776", "Si 4.031 1.984 33.140", "Si 0.017 5.998 33.140", "Ge 3.994 6.042 33.127", "Ge -0.020 2.029 33.127", "Ge -0.025 -0.020 34.498", "Ge 3.989 3.993 34.498", "Si 4.034 0.017 34.499", "Si 0.020 4.031 34.499", "Ge 2.027 -0.025 35.862", "Ge 6.040 3.989 35.862", "Si 5.998 0.020 35.864", "Si 1.985 4.033 35.864", "Ge 2.028 2.027 37.227", "Ge 6.042 6.040 37.227", "Si 1.984 5.998 37.229", "Si 5.997 1.986 37.229", "Si 4.032 1.985 38.594", "Si 0.019 5.999 38.593", "Ge 3.991 6.041 38.592", "Ge -0.023 2.028 38.591", "Ge -0.024 -0.022 39.957", "Ge 3.990 3.991 39.958", "Si 4.032 0.019 39.957", "Si 0.019 4.033 39.957", "Ge 2.026 -0.023 41.322", "Ge 6.041 3.991 41.322", "Si 5.998 0.020 41.322", "Si 1.984 4.034 41.322", "Ge 2.027 2.028 42.687", "Ge 6.040 6.042 42.687", "Si 1.984 5.999 42.687", "Si 5.998 1.985 42.686", "Si 4.032 1.986 44.051", "Si 0.019 5.999 44.052", "Ge 3.990 6.041 44.051", "Ge -0.024 2.028 44.051", "Ge -0.023 -0.023 45.417", "Ge 3.990 3.991 45.417", "Si 4.032 0.020 45.415", "Si 0.018 4.034 45.415", "Ge 2.028 -0.022 46.781", "Ge 6.041 3.992 46.782", "Si 5.997 0.020 46.780", "Si 1.983 4.034 46.780", "Ge 2.026 2.029 48.146", "Ge 6.039 6.043 48.146", "Si 1.984 5.998 48.144", "Si 5.998 1.985 48.144", "Si 4.033 1.988 49.509", "Si 0.019 6.002 49.509", "Ge 3.988 6.038 49.511", "Ge -0.025 2.025 49.510", "Ge -0.021 -0.023 50.881", "Ge 3.993 3.990 50.882", "Si 4.030 0.021 50.868", "Si 0.016 4.034 50.868", "Ge 2.034 -0.018 52.246", "Ge 6.048 3.996 52.246", "Si 5.991 0.019 52.233", "Si 1.977 4.032 52.233", "Ge 2.022 2.038 53.612", "Ge 6.037 6.051 53.611", "Si 1.986 5.993 53.598", "Si 5.999 1.980 53.598", "Si 4.039 2.013 54.960", "Si 0.026 6.026 54.961", "Ge 3.981 6.011 54.974", "Ge -0.033 1.997 54.974"], "doped": ["Ge 0.007 -0.033 0.716", "Ge 4.021 3.980 0.716", "Ge 4.004 0.028 0.701", "Ge -0.009 4.041 0.701", "Ge 2.009 0.006 2.134", "Ge 6.022 4.020 2.134", "Ge 6.016 -0.011 2.118", "Ge 2.002 4.002 2.119", "Ge 1.995 2.008 3.550", "Ge 6.008 6.022 3.550", "Ge 2.013 6.015 3.535", "Ge 6.026 2.001 3.534", "Ge 4.014 2.004 4.951", "Ge 0.000 6.019 4.951", "Ge 4.007 6.016 4.967", "Ge -0.007 2.002 4.967", "Ge -0.003 -0.007 6.378", "Ge 4.011 4.006 6.377", "Ge 4.008 0.000 6.376", "Ge -0.006 4.014 6.374", "Ge 2.003 -0.003 7.795", "Ge 6.016 4.010 7.795", "Ge 6.015 -0.006 7.794", "Ge 2.002 4.008 7.790", "Ge 2.000 2.004 9.210", "Ge 6.013 6.016 9.213", "Ge 2.003 6.014 9.208", "Ge 6.016 2.002 9.211", "Ge 4.007 2.003 10.627", "Ge -0.004 6.013 10.627", "Ge 4.006 6.013 10.629", "Ge -0.005 2.003 10.629", "Ge -0.002 -0.006 12.042", "Ge 4.007 4.007 12.048", "Ge 4.004 -0.005 12.042", "Ge -0.005 4.008 12.048", "Ge 2.001 -0.006 13.465", "Ge 6.014 4.008 13.464", "Ge 6.014 -0.006 13.451", "Ge 2.001 4.007 13.469", "Ge 2.001 1.999 14.885", "Ge 6.015 6.021 14.872", "Ge 2.002 6.016 14.885", "Ge 6.015 1.994 14.872", "Ge 4.014 1.993 16.295", "Ge -0.012 6.020 16.295", "Ge 4.015 6.021 16.295", "Ge -0.012 1.994 16.295", "Ge -0.008 -0.007 17.723", "Ge 4.027 4.007 17.696", "Ge 4.013 -0.006 17.725", "Ge -0.021 4.007 17.697", "Ge 2.001 -0.007 19.142", "Ge 6.015 4.007 19.143", "Ge 6.017 -0.005 19.154", "Ge 2.004 4.008 19.073", "Ge 2.004 2.037 20.511", "Ge 6.017 6.010 20.571", "Ge 2.004 5.977 20.513", "Ge 6.016 2.005 20.573", "Ge 3.979 2.010 21.965", "Ge 0.025 5.999 21.964", "Ge 3.982 6.007 21.963", "Ge 0.027 2.017 21.963", "Ge 0.060 -0.005 23.324", "Ge 4.016 4.009 23.412", "Ge 3.953 -0.006 23.342", "Ge -0.005 4.007 23.428", "Ge 1.996 -0.006 24.795", "Ge 6.010 4.006 24.870", "In 6.028 0.004 24.847", "Ge 2.014 4.014 24.845", "Ge 2.010 1.989 26.248", "Ge 6.028 5.948 26.327", "Ge 2.005 6.032 26.262", "Ge 6.020 2.074 26.346", "Ge 3.996 2.003 27.717", "Ge 0.005 5.962 27.718", "Ge 4.014 6.025 27.702", "Ge 0.021 2.065 27.706", "Ge -0.029 0.007 29.066", "Ge 3.947 4.022 29.119", "Si 4.037 -0.008 29.081", "Si 0.059 4.006 29.135", "Ge 2.023 -0.032 30.438", "Ge 6.035 3.982 30.439", "Si 6.000 0.026 30.443", "Si 1.985 4.040 30.514", "Ge 2.036 2.009 31.826", "Ge 6.049 6.040 31.802", "Si 1.978 6.014 31.841", "Si 5.991 1.984 31.816", "Si 4.036 1.979 33.188", "Si 0.012 6.004 33.189", "Ge 4.000 6.048 33.176", "Ge -0.025 2.024 33.175", "Ge -0.031 -0.019 34.549", "Ge 3.991 3.994 34.538", "Si 4.039 0.017 34.551", "Si 0.018 4.031 34.540", "Ge 2.026 -0.024 35.903", "Ge 6.040 3.989 35.903", "Si 5.998 0.021 35.916", "Si 1.985 4.034 35.901", "Ge 2.028 2.028 37.265", "Ge 6.042 6.038 37.270", "Si 1.984 5.998 37.266", "Si 5.997 1.988 37.272", "Si 4.031 1.987 38.632", "Si 0.020 5.998 38.631", "Ge 3.990 6.041 38.629", "Ge -0.021 2.030 38.630", "Ge -0.023 -0.022 39.991", "Ge 3.989 3.992 39.994", "Si 4.032 0.020 39.992", "Si 0.020 4.033 39.994", "Ge 2.027 -0.022 41.355", "Ge 6.041 3.991 41.355", "Si 5.999 0.020 41.354", "Si 1.985 4.034 41.357", "Ge 2.027 2.028 42.718", "Ge 6.041 6.042 42.717", "Si 1.985 6.000 42.718", "Si 5.998 1.986 42.717", "Si 4.033 1.986 44.079", "Si 0.019 6.000 44.080", "Ge 3.991 6.042 44.079", "Ge -0.023 2.028 44.079", "Ge -0.023 -0.022 45.443", "Ge 3.991 3.991 45.442", "Si 4.033 0.020 45.441", "Si 0.018 4.034 45.441", "Ge 2.028 -0.022 46.805", "Ge 6.041 3.992 46.805", "Si 5.997 0.020 46.804", "Si 1.984 4.033 46.803", "Ge 2.026 2.029 48.167", "Ge 6.040 6.043 48.167", "Si 1.985 5.999 48.165", "Si 5.998 1.985 48.166", "Si 4.033 1.988 49.528", "Si 0.020 6.002 49.528", "Ge 3.989 6.039 49.529", "Ge -0.025 2.025 49.529", "Ge -0.020 -0.023 50.897", "Ge 3.993 3.990 50.897", "Si 4.030 0.021 50.884", "Si 0.016 4.034 50.884", "Ge 2.035 -0.019 52.260", "Ge 6.048 3.995 52.260", "Si 5.991 0.018 52.247", "Si 1.977 4.032 52.247", "Ge 2.022 2.037 53.623", "Ge 6.036 6.050 53.623", "Si 1.986 5.992 53.609", "Si 5.999 1.979 53.609", "Si 4.039 2.012 54.970", "Si 0.025 6.025 54.970", "Ge 3.981 6.009 54.984", "Ge -0.033 1.996 54.984"]}, "run_times": ["r²SCAN relaxation in our DFT code, 24 runs (160 atoms): 175 to 1,075 s each on 16 vCPUs (AMD EPYC, Intel Xeon).", "search of the dopant's sites with the learned potential PET-MAD (160 atoms): 297 s on 16 vCPUs (Intel Xeon).", "r²SCAN single point in our DFT code, 12 runs (2 to 160 atoms): 6 to 174 s each on 16 vCPUs (AMD EPYC).", "r²SCAN single point in our DFT code, 17 runs (160 atoms): 139 to 497 s each on 32 vCPUs (AMD EPYC).", "HSE06 single point in our DFT code, 5 runs (160 atoms): 282 to 761 s each on 60 vCPUs (AMD EPYC, Intel Xeon).", "HSE06 single point in our DFT code, 5 runs (160 atoms): 113 to 163 s each on 32 vCPUs (AMD EPYC).", "HSE06 single point in our DFT code, 2 runs (2 to 8 atoms): 15 to 19 s each on 16 vCPUs (AMD EPYC).", "r²SCAN relaxation in our DFT code, 4 runs (320 atoms): 155 to 615 s each on 32 vCPUs (AMD EPYC, Intel Xeon).", "r²SCAN single point in our DFT code, 4 runs (320 atoms): 485 to 1,228 s each on 60 vCPUs (AMD EPYC, Intel Xeon).", "r²SCAN band edges of a bulk crystal in our DFT code, 4 runs (2 to 8 atoms): 4 to 16 s each on 16 vCPUs (AMD EPYC).", "HSE06 band edges of a bulk crystal in our DFT code, 2 runs (2 to 8 atoms): 6 to 23 s each on 16 vCPUs (AMD EPYC)."]}